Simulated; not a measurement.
{"formula": "MgTi3V5O16", "space_group": "P1", "property": "refractive index and optical absorption", "method": {"name": "r²SCAN+U by independent particles, moved to HSE06's gap, without excitons, local fields, phonons or spin–orbit coupling", "program": "dft", "known_error": "We have no test on magnets, and in our tests on 54 other crystals with direct gaps over 1.2 eV, it missed the refractive index measured below the gap by 3% on average."}, "notes": ["HSE06 can hold up moments and open a false gap in a compound that is really a metal, as many with one d electron or a mixed valence are.", "The onsets share the error of HSE06's gap. In our tests on seven magnetic oxides of Ti or V, HSE06's gap was 0.9 to 2.2 eV wider than the measured one.", "Coordinates of k are in the reciprocal axes of the conventional cell.", "The remaining notes are on the crystal's structure and ground state.", "In our tests on oxides, the gap in r²SCAN with a U missed measured ones by 0.5 eV on average, and was about as often too wide as too narrow.", "r²SCAN+U can choose the wrong magnetic order, or give one to a crystal that really has none."], "caution": "Some of these results are doubtful; see the notes after them.", "values": {"refractive_index_at_long_wavelengths": 2.44, "electronic_permittivity": 5.95, "refractive_index_at_589_nm": 2.3, "refractive_index_at_589_nm_by_polarisation": {"at 54° from c": 1.67, "at 44° from c": 2.29, "at 24° from b": 2.82}, "birefringence_at_long_wavelengths": 0.259, "birefringence_at_589_nm": 1.149, "abbe_number": null, "onset_of_direct_absorption_at_1_per_μm_eV": 1.49, "onset_above_band_gap_eV": 0.07, "onset_of_direct_absorption_at_10_per_μm_eV": 1.76, "direct_absorption_at_589_nm_per_μm": 9.8, "efficiency_of_an_ideal_solar_cell_0.5_μm_thick_by_direct_absorption_percent": 29.9}, "structure": {"cell": {"a": 5.85, "b": 5.882, "c": 9.174, "alpha": 89.85, "beta": 89.1, "gamma": 60.39}, "sites": [["Mg", "1a", -0.0027, 0.0032, -0.0005], ["Ti", "1a", 0.4995, 0.0009, 0.8099], ["Ti", "1a", 0.8734, 0.777, 0.3301], ["Ti", "1a", 1.0043, 0.5145, 0.822], ["V", "1a", 0.0183, 0.9961, 0.5898], ["V", "1a", 0.3388, 0.3288, 0.1046], ["V", "1a", 0.3489, 0.8341, 0.3129], ["V", "1a", 0.5198, 0.4937, 0.8095], ["V", "1a", 0.8123, 0.3128, 0.3348], ["O", "1a", 0.0004, 0.9849, 0.2106], ["O", "1a", 0.0084, 0.4711, 0.217], ["O", "1a", 0.1478, 0.1285, 0.4458], ["O", "1a", 0.1541, 0.6994, 0.4437], ["O", "1a", 0.1851, 0.1885, 0.9472], ["O", "1a", 0.1898, 0.629, 0.9464], ["O", "1a", 0.3302, 0.8355, 0.717], ["O", "1a", 0.3328, 0.3343, 0.7129], ["O", "1a", 0.5004, 0.4846, 0.2186], ["O", "1a", 0.497, 0.9854, 0.2152], ["O", "1a", 0.6256, 0.1868, 0.9471], ["O", "1a", 0.6674, 0.6519, 0.4254], ["O", "1a", 0.667, 0.67, 0.9213], ["O", "1a", 0.7165, 0.133, 0.4494], ["O", "1a", 0.8275, 0.329, 0.7163], ["O", "1a", 0.8417, 0.8357, 0.7156]], "relaxed_in": "r²SCAN+U (U = 1.4 eV on Ti and 1 eV on V)", "starting_structure": "a calculated one from the Alexandria database"}, "ground_state": {"method": "r²SCAN+U", "program": "dft", "energy_above_hull_meV_per_atom": 73, "magnetic_order": "ferromagnetic"}, "notes_on_the_results": {"notes": ["Every transition is moved up by 0.98 eV, which makes the least direct gap 1.49 eV, as in HSE06. The band gap in HSE06 is 1.42 eV, and without phonons nothing is absorbed between the two.", "The transition across r²SCAN+U's least direct gap, at a point near k = (0.01, 0.13, −0.03), is weak: its Kane energy 2|p|²/m is 0.02 eV, as a mean over polarisations. No transition at that point up to 3.0 eV higher has a mean Kane energy of 1 eV.", "Some polarisation reaches 1 per μm at 1.49 eV, and at 1.60 eV all of them do, a spread of 0.12 eV. The first polarisation lies at 48° from a and the last at 43° from c, 89° apart.", "Up to 8 eV, the mean ε₂, smoothed by 0.1 eV, has peaks of 3.5 at 1.9 eV and 5.6 at 5.7 eV.", "Light of 589 nm lies above the direct gap, so the index there is the real part of a complex one, which we haven't tested and which can change fast with the wavelength. The mean index doesn't rise from 656 nm to 486, where it is 2.42 and 2.26, so it has no Abbe number.", "Sunlight (AM1.5G) offers 32.1 mA/cm² above the band gap of 1.42 eV, of which a film 500 nm thick on a mirror, with no reflection at its front, absorbs 29.0 by direct transitions. With only the radiative loss of a perfect absorber with that gap, a film's efficiency would be 29.9%. That is as uncertain as the absorption near the edge.", "The shift exceeds the gap that it corrects, so the strength of the absorption near the edge is uncertain. Where that absorption is strong, the index is uncertain too, even at long wavelengths. In a magnet one shift for all transitions is crude, and those within an ion's own shell, which colour many such crystals, are missing."]}, "run_times": {"this_property": ["HSE06 single point with band energies (25 atoms, 32 k-points, bands at 7 k-points, spin-polarised): 2.2 min on 16 vCPUs (AMD EPYC).", "r²SCAN+U single point with independent-particle optics (25 atoms, 168 k-points, 212 bands, k·p interpolation between the k-points, spin-polarised): 3.8 min on 16 vCPUs (AMD EPYC).", "r²SCAN+U single point with independent-particle optics (25 atoms, 168 k-points, 1 k-point for the optics, 71 empty bands, spin-polarised): 4.2 min on 16 vCPUs (AMD EPYC).", "Together these used 2.7 vCPU-hours."]}}